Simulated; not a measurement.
{"material": "monolayer MoTe₂ on Ta(100)", "family": "contacts to monolayer semiconductors", "design": {"channel": "MoTe2", "contact": "Ta", "face": "(100)"}, "system": "monolayer MoTe₂ on Ta(100)", "channel": "MoTe₂", "contact": "Ta", "contact_structure": "bcc", "contact_face": "(100)", "method": "One unstrained sheet on a slab of the contact, relaxed in r²SCAN+rVV10 by our DFT code, with 0.1 eV of Gaussian smearing, from a structure that the learned potential PET-MAD had chosen and relaxed. The free sheet's HSE06 band edges, with spin–orbit shifts from r²SCAN in VASP, are placed by the electrostatic potential at the sheet's innermost atoms. The values are the cells' weighted mean.", "check_against_measurements": {"summary": "Against published spectra of 18 monolayers on clean conductors (such as those of Bruix et al.), hole barriers were 0.20 eV off (root mean square, and 0.64 at worst), and the change from one channel to another 0.13 eV off, while three monolayer transistors' electron barriers (Xing et al. and Liu et al.) were 0.16 to 0.63 eV under the calculated ones. The change from one contact to another is much less sure: in those spectra it was 0.23 eV off, no better than predicting no change (0.20), and in devices, mostly of thicker flakes that were calculated as one sheet, it was 0.34 eV off against 0.42, a gain that rests on one laboratory's series, with only 5 of 14 large calculated changes measured at half their size or more. One more measured contact gave no result, as its relaxation didn't settle. A later comparison, with one spectrum each of MoSSe, WSSe, PtTe₂, phosphorene, arsenene and PbI₂ (such as that of Sakano et al.), was worse: their hole barriers were 0.38 eV off (0.73 for phosphorene), and a change of channel 0.41 eV, against 0.73 for predicting none. Beyond those, only the dichalcogenides of Mo and W, PtSe₂, InSe and GaSe were compared. The other properties, the metallic compounds and most of the other contacts weren't.", "properties": {"electron barrier": {"bar": "missed, with an error of 0.23 eV in a change of contact in spectra, against 0.20 for predicting no change, though it met the bar in devices and, over all the spectra, for a change of channel", "least_change_taken_as_resolved": "0.45 eV"}, "hole barrier": {"bar": "missed, with an error of 0.23 eV in a change of contact in spectra, against 0.20 for predicting no change, though it met the bar in devices and, over all the spectra, for a change of channel", "least_change_taken_as_resolved": "0.45 eV"}}, "failed": {"a barrier's change between two contacts, against spectra": "an error in a change of 0.23 eV, against a bar of 0.40 and 0.20 for predicting no change, though it beat that against devices"}}, "limits": "This is an ideal, clean and static contact to an undoped sheet, unlike a metal that is evaporated straight onto one. The free sheet's edges are moved rigidly, which leaves out the contact's screening of the gap and the mixing of their states. Barriers read from transistors can be far lower. Only pure Fe, Co and Ni have spin, and no charge density wave is looked for, though a contact's free top layer can relax into one. The sheet can shift one thin slab's work function by up to about 0.3 eV.", "caution": "Some of these results are doubtful; see the notes after them.", "definitions": "The electron barrier is the sheet's conduction edge less the Fermi level, and the hole barrier the Fermi level less its valence edge. The spacing is between the two facing planes of atoms. The work of separation parts the two without letting either relax.", "free_sheet": {"structure": "2H", "lattice_A": [3.539, 3.539], "ionisation_energy_eV": 5.079, "electron_affinity_eV": 3.703}, "values": {"electron_barrier_eV": 0.617, "hole_barrier_eV": 0.759, "work_function_of_slab_underside_eV": 3.936, "vacuum_level_change_on_adding_sheet_eV": 0.307, "rigid_work_of_separation_J_per_m2": 1.968, "spacing_between_outer_planes_A": 2.545}, "cells": [{"contact_thickness": "5 planes", "contact_strains": [0.034, -0.0344], "area_A2": 130.14, "weight": 0.5, "values": {"electron_barrier_eV": 0.622, "hole_barrier_eV": 0.754, "work_function_of_slab_underside_eV": 3.93, "vacuum_level_change_on_adding_sheet_eV": 0.318, "rigid_work_of_separation_J_per_m2": 1.967, "spacing_between_outer_planes_A": 2.544}, "largest_force_eV_per_A": 0.039, "structure_from_learned_potential": {"cell_A": [[-10.616, 0.0, 0.0], [3.539, -12.259, 0.0], [0.0, 0.0, 26.638]], "symbols": ["Mo", "Te", "Te", "Mo", "Te", "Te", "Mo", "Te", "Te", "Mo", "Te", "Te", "Mo", "Te", "Te", "Mo", "Te", "Te", "Mo", "Te", "Te", "Mo", "Te", "Te", "Mo", "Te", "Te", "Mo", "Te", "Te", "Mo", "Te", "Te", "Mo", "Te", "Te", "Ta", "Ta", "Ta", "Ta", "Ta", "Ta", "Ta", "Ta", "Ta", "Ta", "Ta", "Ta", "Ta", "Ta", "Ta", "Ta", "Ta", "Ta", "Ta", "Ta", "Ta", "Ta", "Ta", "Ta", "Ta", "Ta", "Ta", "Ta", "Ta", "Ta", "Ta", "Ta", "Ta", "Ta", "Ta", "Ta", "Ta", "Ta", "Ta", "Ta", "Ta", "Ta", "Ta", "Ta", "Ta", "Ta", "Ta", "Ta", "Ta", "Ta", "Ta", "Ta", "Ta", "Ta", "Ta", "Ta", "Ta", "Ta", "Ta", "Ta"], "positions_A": [[-10.528, -17.51, 17.797], [-10.524, -15.466, 19.616], [-10.492, -15.391, 15.994], [-12.249, -14.402, 17.846], [-12.352, -12.354, 19.553], [-12.327, -12.311, 14.906], [-14.13, -11.357, 17.765], [-14.136, -9.331, 19.532], [-14.12, -9.301, 15.913], [-7.027, -17.549, 17.841], [-6.924, -15.427, 19.578], [-6.946, -15.443, 16.114], [-8.771, -14.387, 17.853], [-8.762, -12.36, 19.638], [-8.84, -12.458, 15.927], [-10.52, -11.425, 17.85], [-10.579, -9.35, 19.581], [-10.584, -9.397, 16.033], [-12.354, -8.297, 17.788], [-12.335, -6.294, 19.616], [-12.293, -6.228, 15.962], [-3.419, -17.445, 17.786], [-3.399, -15.415, 19.604], [-3.371, -15.354, 15.99], [-5.113, -14.319, 17.813], [-5.228, -12.307, 19.584], [-5.274, -12.371, 15.87], [-7.037, -11.385, 17.775], [-7.01, -9.332, 19.559], [-7.061, -9.328, 15.982], [-8.801, -8.32, 17.807], [-8.737, -6.261, 19.586], [-8.767, -6.247, 16.064], [-5.278, -8.26, 17.757], [-5.232, -6.253, 19.575], [-5.208, -6.208, 15.911], [-6.52, -2.129, 13.333], [-3.137, -1.074, 13.398], [0.033, -0.054, 13.456], [-5.629, -5.075, 13.322], [-2.44, -4.032, 13.39], [0.883, -3.034, 13.343], [-4.677, -8.186, 13.455], [-1.46, -7.16, 13.288], [1.771, -6.16, 13.252], [-3.87, -11.194, 13.496], [-0.556, -10.131, 13.332], [2.643, -9.155, 13.306], [-5.304, 0.005, 11.824], [1.486, -11.247, 11.88], [-5.91, -10.218, 11.896], [-4.424, -3.055, 11.828], [-1.144, -2.057, 11.846], [-8.539, -1.006, 11.852], [-3.548, -6.131, 11.884], [-0.317, -5.08, 11.864], [-7.692, -4.1, 11.802], [-2.67, -9.202, 11.842], [0.591, -8.158, 11.78], [-6.75, -7.162, 11.853], [-0.59, -10.216, 10.135], [2.654, -9.194, 10.135], [-4.718, -8.172, 10.135], [-3.244, -1.022, 10.135], [0.0, 0.0, 10.135], [-3.834, -11.237, 10.135], [-2.359, -4.086, 10.135], [0.885, -3.065, 10.135], [-6.488, -2.043, 10.135], [-1.474, -7.151, 10.135], [1.769, -6.129, 10.135], [-5.603, -5.108, 10.135], [0.59, -8.172, 8.447], [-6.783, -7.151, 8.447], [-3.539, -6.129, 8.447], [1.474, -11.237, 8.447], [-5.898, -10.216, 8.447], [-2.654, -9.194, 8.447], [-1.18, -2.043, 8.447], [-8.552, -1.022, 8.447], [-5.308, 0.0, 8.447], [-0.295, -5.108, 8.447], [-7.667, -4.086, 8.447], [-4.424, -3.065, 8.447], [1.769, -6.129, 7.0], [-5.603, -5.108, 7.0], [-2.359, -4.086, 7.0], [2.654, -9.194, 7.0], [-4.718, -8.172, 7.0], [-1.474, -7.151, 7.0], [0.0, 0.0, 7.0], [-3.834, -11.237, 7.0], [-0.59, -10.216, 7.0], [0.885, -3.065, 7.0], [-6.488, -2.043, 7.0], [-3.244, -1.022, 7.0]]}, "structure_after_dft": {"cell_A": [[-10.616, 0.0, 0.0], [3.539, -12.259, 0.0], [0.0, 0.0, 26.638]], "symbols": ["Mo", "Te", "Te", "Mo", "Te", "Te", "Mo", "Te", "Te", "Mo", "Te", "Te", "Mo", "Te", "Te", "Mo", "Te", "Te", "Mo", "Te", "Te", "Mo", "Te", "Te", "Mo", "Te", "Te", "Mo", "Te", "Te", "Mo", "Te", "Te", "Mo", "Te", "Te", "Ta", "Ta", "Ta", "Ta", "Ta", "Ta", "Ta", "Ta", "Ta", "Ta", "Ta", "Ta", "Ta", "Ta", "Ta", "Ta", "Ta", "Ta", "Ta", "Ta", "Ta", "Ta", "Ta", "Ta", "Ta", "Ta", "Ta", "Ta", "Ta", "Ta", "Ta", "Ta", "Ta", "Ta", "Ta", "Ta", "Ta", "Ta", "Ta", "Ta", "Ta", "Ta", "Ta", "Ta", "Ta", "Ta", "Ta", "Ta", "Ta", "Ta", "Ta", "Ta", "Ta", "Ta", "Ta", "Ta", "Ta", "Ta", "Ta", "Ta"], "positions_A": [[-10.527, -17.369, 17.783], [-10.544, -15.371, 19.638], [-10.476, -15.266, 15.928], [-12.102, -14.156, 17.85], [-12.451, -12.244, 19.681], [-12.362, -12.276, 14.772], [-14.199, -11.224, 17.854], [-14.21, -9.202, 19.594], [-14.195, -9.249, 15.906], [-7.017, -17.426, 17.835], [-6.964, -15.351, 19.612], [-6.991, -15.352, 16.068], [-8.776, -14.328, 17.86], [-8.81, -12.292, 19.653], [-8.867, -12.408, 15.919], [-10.629, -11.584, 17.854], [-10.672, -9.337, 19.494], [-10.687, -9.418, 16.103], [-12.494, -8.204, 17.772], [-12.358, -6.193, 19.592], [-12.311, -6.124, 15.981], [-3.534, -17.383, 17.783], [-3.392, -15.28, 19.522], [-3.345, -15.203, 16.076], [-5.237, -14.225, 17.814], [-5.313, -12.234, 19.617], [-5.306, -12.269, 15.928], [-7.09, -11.296, 17.782], [-7.098, -9.229, 19.551], [-7.156, -9.231, 16.009], [-8.874, -8.179, 17.801], [-8.795, -6.165, 19.625], [-8.838, -6.145, 16.012], [-5.324, -8.214, 17.752], [-5.274, -6.142, 19.528], [-5.262, -6.105, 15.99], [-6.537, -2.155, 13.298], [-3.121, -1.138, 13.352], [0.008, -0.053, 13.462], [-5.661, -5.143, 13.322], [-2.389, -4.142, 13.398], [0.956, -2.979, 13.341], [-4.708, -8.152, 13.454], [-1.447, -7.103, 13.304], [1.781, -6.117, 13.21], [-3.948, -11.133, 13.439], [-0.515, -10.119, 13.291], [2.595, -9.22, 13.292], [-5.31, 0.002, 11.795], [1.483, -11.261, 11.831], [-5.917, -10.205, 11.836], [-4.428, -3.091, 11.814], [-1.152, -2.081, 11.814], [-8.541, -0.994, 11.82], [-3.55, -6.137, 11.821], [-0.287, -5.074, 11.818], [-7.679, -4.098, 11.758], [-2.66, -9.183, 11.831], [0.59, -8.148, 11.764], [-6.78, -7.18, 11.81], [-0.59, -10.216, 10.14], [2.654, -9.194, 10.14], [-4.718, -8.172, 10.14], [-3.244, -1.022, 10.14], [0.0, 0.0, 10.14], [-3.834, -11.237, 10.14], [-2.359, -4.086, 10.14], [0.885, -3.065, 10.14], [-6.488, -2.043, 10.14], [-1.474, -7.151, 10.14], [1.769, -6.129, 10.14], [-5.603, -5.108, 10.14], [0.59, -8.172, 8.47], [-6.783, -7.151, 8.47], [-3.539, -6.129, 8.47], [1.474, -11.237, 8.47], [-5.898, -10.216, 8.47], [-2.654, -9.194, 8.47], [-1.18, -2.043, 8.47], [-8.552, -1.022, 8.47], [-5.308, 0.0, 8.47], [-0.295, -5.108, 8.47], [-7.667, -4.086, 8.47], [-4.424, -3.065, 8.47], [1.769, -6.129, 7.025], [-5.603, -5.108, 7.025], [-2.359, -4.086, 7.025], [2.654, -9.194, 7.025], [-4.718, -8.172, 7.025], [-1.474, -7.151, 7.025], [0.0, 0.0, 7.025], [-3.834, -11.237, 7.025], [-0.59, -10.216, 7.025], [0.885, -3.065, 7.025], [-6.488, -2.043, 7.025], [-3.244, -1.022, 7.025]]}}, {"contact_thickness": "6 planes", "contact_strains": [0.034, -0.0344], "area_A2": 130.14, "weight": 0.5, "values": {"electron_barrier_eV": 0.612, "hole_barrier_eV": 0.764, "work_function_of_slab_underside_eV": 3.943, "vacuum_level_change_on_adding_sheet_eV": 0.297, "rigid_work_of_separation_J_per_m2": 1.969, "spacing_between_outer_planes_A": 2.547}, "largest_force_eV_per_A": 0.025, "structure_from_learned_potential": {"cell_A": [[-10.616, 0.0, 0.0], [3.539, -12.259, 0.0], [0.0, 0.0, 28.319]], "symbols": ["Mo", "Te", "Te", "Mo", "Te", "Te", "Mo", "Te", "Te", "Mo", "Te", "Te", "Mo", "Te", "Te", "Mo", "Te", "Te", "Mo", "Te", "Te", "Mo", "Te", "Te", "Mo", "Te", "Te", "Mo", "Te", "Te", "Mo", "Te", "Te", "Mo", "Te", "Te", "Ta", "Ta", "Ta", "Ta", "Ta", "Ta", "Ta", "Ta", "Ta", "Ta", "Ta", "Ta", "Ta", "Ta", "Ta", "Ta", "Ta", "Ta", "Ta", "Ta", "Ta", "Ta", "Ta", "Ta", "Ta", "Ta", "Ta", "Ta", "Ta", "Ta", "Ta", "Ta", "Ta", "Ta", "Ta", "Ta", "Ta", "Ta", "Ta", "Ta", "Ta", "Ta", "Ta", "Ta", "Ta", "Ta", "Ta", "Ta", "Ta", "Ta", "Ta", "Ta", "Ta", "Ta", "Ta", "Ta", "Ta", "Ta", "Ta", "Ta", "Ta", "Ta", "Ta", "Ta", "Ta", "Ta", "Ta", "Ta", "Ta", "Ta", "Ta", "Ta"], "positions_A": [[-7.041, -14.46, 19.489], [-6.968, -12.396, 21.263], [-7.0, -12.385, 17.747], [-8.798, -11.42, 19.522], [-8.697, -9.303, 21.261], [-8.721, -9.321, 17.789], [-10.543, -8.266, 19.532], [-10.537, -6.241, 21.319], [-10.617, -6.336, 17.608], [-3.511, -14.391, 19.436], [-3.468, -12.387, 21.257], [-3.441, -12.345, 17.586], [-5.186, -11.321, 19.463], [-5.172, -9.293, 21.28], [-5.144, -9.23, 17.666], [-6.889, -8.201, 19.49], [-7.003, -6.188, 21.261], [-7.048, -6.249, 17.549], [-8.813, -5.268, 19.454], [-8.784, -3.212, 21.236], [-8.835, -3.207, 17.668], [0.031, -14.44, 19.47], [0.046, -12.429, 21.292], [0.09, -12.369, 17.65], [-1.69, -11.388, 19.475], [-1.682, -9.343, 21.293], [-1.65, -9.268, 17.671], [-3.406, -8.279, 19.523], [-3.512, -6.232, 21.231], [-3.487, -6.184, 16.566], [-5.29, -5.232, 19.444], [-5.296, -3.208, 21.213], [-5.278, -3.177, 17.593], [-1.678, -5.3, 19.533], [-1.737, -3.229, 21.267], [-1.742, -3.277, 17.712], [-6.444, -2.056, 15.131], [-3.231, -1.028, 14.97], [-0.0, -0.031, 14.934], [-5.65, -5.061, 15.171], [-2.325, -3.999, 15.007], [0.87, -3.03, 14.989], [-4.757, -8.267, 15.005], [-1.363, -7.206, 15.073], [1.799, -6.179, 15.13], [-3.86, -11.211, 14.998], [-0.674, -10.16, 15.064], [2.655, -9.165, 15.019], [-5.317, -0.003, 13.55], [1.455, -11.211, 13.53], [-5.924, -10.235, 13.464], [-4.438, -3.073, 13.507], [-1.178, -2.026, 13.447], [-8.524, -1.035, 13.52], [-3.538, -6.125, 13.487], [-0.287, -5.118, 13.544], [-7.682, -4.086, 13.561], [-2.655, -9.185, 13.492], [0.628, -8.187, 13.513], [-6.77, -7.135, 13.516], [-0.59, -10.216, 11.845], [2.654, -9.194, 11.845], [-4.718, -8.172, 11.845], [-3.244, -1.022, 11.845], [0.0, 0.0, 11.845], [-3.834, -11.237, 11.845], [-2.359, -4.086, 11.845], [0.885, -3.065, 11.845], [-6.488, -2.043, 11.845], [-1.474, -7.151, 11.845], [1.769, -6.129, 11.845], [-5.603, -5.108, 11.845], [0.59, -8.172, 10.121], [-6.783, -7.151, 10.121], [-3.539, -6.129, 10.121], [1.474, -11.237, 10.121], [-5.898, -10.216, 10.121], [-2.654, -9.194, 10.121], [-1.18, -2.043, 10.121], [-8.552, -1.022, 10.121], [-5.308, 0.0, 10.121], [-0.295, -5.108, 10.121], [-7.667, -4.086, 10.121], [-4.424, -3.065, 10.121], [1.769, -6.129, 8.452], [-5.603, -5.108, 8.452], [-2.359, -4.086, 8.452], [2.654, -9.194, 8.452], [-4.718, -8.172, 8.452], [-1.474, -7.151, 8.452], [0.0, 0.0, 8.452], [-3.834, -11.237, 8.452], [-0.59, -10.216, 8.452], [0.885, -3.065, 8.452], [-6.488, -2.043, 8.452], [-3.244, -1.022, 8.452], [-7.667, -4.086, 7.0], [-4.424, -3.065, 7.0], [-1.18, -2.043, 7.0], [-6.783, -7.151, 7.0], [-3.539, -6.129, 7.0], [-0.295, -5.108, 7.0], [-5.898, -10.216, 7.0], [-2.654, -9.194, 7.0], [0.59, -8.172, 7.0], [-8.552, -1.022, 7.0], [-5.308, 0.0, 7.0], [1.474, -11.237, 7.0]]}, "structure_after_dft": {"cell_A": [[-10.616, 0.0, 0.0], [3.539, -12.259, 0.0], [0.0, 0.0, 28.319]], "symbols": ["Mo", "Te", "Te", "Mo", "Te", "Te", "Mo", "Te", "Te", "Mo", "Te", "Te", "Mo", "Te", "Te", "Mo", "Te", "Te", "Mo", "Te", "Te", "Mo", "Te", "Te", "Mo", "Te", "Te", "Mo", "Te", "Te", "Mo", "Te", "Te", "Mo", "Te", "Te", "Ta", "Ta", "Ta", "Ta", "Ta", "Ta", "Ta", "Ta", "Ta", "Ta", "Ta", "Ta", "Ta", "Ta", "Ta", "Ta", "Ta", "Ta", "Ta", "Ta", "Ta", "Ta", "Ta", "Ta", "Ta", "Ta", "Ta", "Ta", "Ta", "Ta", "Ta", "Ta", "Ta", "Ta", "Ta", "Ta", "Ta", "Ta", "Ta", "Ta", "Ta", "Ta", "Ta", "Ta", "Ta", "Ta", "Ta", "Ta", "Ta", "Ta", "Ta", "Ta", "Ta", "Ta", "Ta", "Ta", "Ta", "Ta", "Ta", "Ta", "Ta", "Ta", "Ta", "Ta", "Ta", "Ta", "Ta", "Ta", "Ta", "Ta", "Ta", "Ta"], "positions_A": [[-7.108, -14.298, 19.473], [-7.031, -12.284, 21.296], [-7.074, -12.269, 17.687], [-8.797, -11.294, 19.503], [-8.74, -9.215, 21.278], [-8.765, -9.222, 17.737], [-10.547, -8.187, 19.525], [-10.582, -6.158, 21.326], [-10.631, -6.273, 17.577], [-3.553, -14.337, 19.423], [-3.505, -12.267, 21.203], [-3.493, -12.235, 17.656], [-5.301, -11.256, 19.452], [-5.16, -9.142, 21.181], [-5.121, -9.079, 17.744], [-7.015, -8.086, 19.483], [-7.088, -6.103, 21.296], [-7.077, -6.136, 17.595], [-8.861, -5.17, 19.455], [-8.868, -3.094, 21.221], [-8.923, -3.099, 17.691], [-0.111, -14.32, 19.439], [0.022, -12.314, 21.265], [0.061, -12.244, 17.639], [-1.685, -11.238, 19.453], [-1.704, -9.23, 21.298], [-1.634, -9.136, 17.593], [-3.255, -8.005, 19.507], [-3.604, -6.104, 21.348], [-3.522, -6.15, 16.465], [-5.365, -5.099, 19.524], [-5.361, -3.069, 21.262], [-5.35, -3.121, 17.58], [-1.776, -5.456, 19.518], [-1.828, -3.204, 21.159], [-1.837, -3.277, 17.773], [-6.459, -2.029, 15.107], [-3.214, -1.013, 14.979], [0.001, 0.002, 14.886], [-5.723, -5.029, 15.103], [-2.272, -4.007, 14.978], [0.836, -3.069, 14.97], [-4.789, -8.274, 14.98], [-1.362, -7.239, 15.017], [1.782, -6.152, 15.117], [-3.873, -11.249, 14.996], [-0.637, -10.256, 15.048], [2.728, -9.156, 14.996], [-5.314, -0.007, 13.482], [1.47, -11.215, 13.483], [-5.904, -10.237, 13.429], [-4.425, -3.061, 13.492], [-1.176, -2.022, 13.43], [-8.541, -1.04, 13.477], [-3.541, -6.125, 13.459], [-0.282, -5.124, 13.487], [-7.687, -4.074, 13.499], [-2.663, -9.208, 13.473], [0.619, -8.199, 13.484], [-6.784, -7.133, 13.481], [-0.59, -10.216, 11.848], [2.654, -9.194, 11.848], [-4.718, -8.172, 11.848], [-3.244, -1.022, 11.848], [0.0, 0.0, 11.848], [-3.834, -11.237, 11.848], [-2.359, -4.086, 11.848], [0.885, -3.065, 11.848], [-6.488, -2.043, 11.848], [-1.474, -7.151, 11.848], [1.769, -6.129, 11.848], [-5.603, -5.108, 11.848], [0.59, -8.172, 10.131], [-6.783, -7.151, 10.131], [-3.539, -6.129, 10.131], [1.474, -11.237, 10.131], [-5.898, -10.216, 10.131], [-2.654, -9.194, 10.131], [-1.18, -2.043, 10.131], [-8.552, -1.022, 10.131], [-5.308, 0.0, 10.131], [-0.295, -5.108, 10.131], [-7.667, -4.086, 10.131], [-4.424, -3.065, 10.131], [1.769, -6.129, 8.491], [-5.603, -5.108, 8.491], [-2.359, -4.086, 8.491], [2.654, -9.194, 8.491], [-4.718, -8.172, 8.491], [-1.474, -7.151, 8.491], [0.0, 0.0, 8.491], [-3.834, -11.237, 8.491], [-0.59, -10.216, 8.491], [0.885, -3.065, 8.491], [-6.488, -2.043, 8.491], [-3.244, -1.022, 8.491], [-7.667, -4.086, 7.037], [-4.424, -3.065, 7.037], [-1.18, -2.043, 7.037], [-6.783, -7.151, 7.037], [-3.539, -6.129, 7.037], [-0.295, -5.108, 7.037], [-5.898, -10.216, 7.037], [-2.654, -9.194, 7.037], [0.59, -8.172, 7.037], [-8.552, -1.022, 7.037], [-5.308, 0.0, 7.037], [1.474, -11.237, 7.037]]}}], "notes_on_the_results": {"notes": ["in the first cell, the atoms of the sheet's lowest plane lie from 1.43 to 2.76 Å over the contact's top plane, and the barriers are means over places that differ by up to 0.31 eV", "in the second cell, the atoms of the sheet's lowest plane lie from 1.45 to 2.76 Å over the contact's top plane, and the barriers are means over places that differ by up to 0.29 eV", "a bond in the sheet has changed by over 10%, so the barriers only say where the free sheet's edges would lie"]}, "run_times": ["starting structure from the learned potential PET-MAD, 2 runs (96 to 108 atoms): 52 to 59 s each on 16 vCPUs (Intel Xeon).", "r²SCAN+rVV10 relaxation in our DFT code, 2 runs (96 to 108 atoms): 677 to 775 s each on 60 vCPUs (AMD EPYC).", "r²SCAN+rVV10 single point in our DFT code, 2 runs (96 to 108 atoms): 161 to 170 s each on 60 vCPUs (AMD EPYC).", "r²SCAN+rVV10 single points on the whole and its two parts in our DFT code, 2 runs (96 to 108 atoms): 157 to 207 s each on 60 vCPUs (AMD EPYC)."]}